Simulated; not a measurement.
{"formula": "KAgBeBr4", "space_group": "P2_1/m", "property": "spin–orbit splittings at the band edges", "method": {"name": "r²SCAN with spin–orbit coupling", "program": "dft", "known_error": "In our tests on 11 semiconductors with no atom heavier than tellurium, r²SCAN's split-off energies were typically 5% under the measured ones (in Carrier and Wei, arXiv:cond-mat/0403409), while its gaps are usually too narrow, and its spin splittings have had only one test against measurement (Sakano et al., arXiv:1205.3005)."}, "notes": ["The bands, and so the gap, were made self-consistent with spin–orbit coupling, with no atom moved.", "The crystal has an inversion, which with time reversal keeps every level twofold, so no band's spins are split.", "Coordinates of k are in the reciprocal axes of the conventional cell.", "The remaining notes are on the crystal's structure and ground state.", "r²SCAN+rVV10 puts Cu's and Ag's filled d levels too high, so such a compound's gap is typically 1 to 2 eV too narrow, and can close."], "structure": {"cell": {"a": 6.481, "b": 7.138, "c": 8.536, "beta": 107.21}, "sites": [["K", "2e", 0.2444, 0.25, 0.4327], ["Ag", "2e", 0.2807, 0.25, 0.9507], ["Be", "2e", 0.7078, 0.25, 0.8139], ["Br", "2e", 0.8824, 0.25, 0.6307], ["Br", "2e", 0.9289, 0.25, 0.0608], ["Br", "4f", 0.4893, 0.0069, 0.7751]], "relaxed_in": "r²SCAN+rVV10", "starting_structure": "a calculated one from the Alexandria database"}, "values": {"r²SCAN_gap_without_the_coupling_eV": 3.69, "r²SCAN_gap_with_the_coupling_eV": 3.66, "valence_top_at": "near k = (0.29, 0, −0.54)", "conduction_bottom_at": "Γ", "valence_spin_splitting_meV": 0, "valence_spin_splitting_coefficient_α_eV_Å": 0, "conduction_spin_splitting_meV": 0, "conduction_spin_splitting_coefficient_α_eV_Å": 0}, "ground_state": {"method": "r²SCAN+rVV10", "program": "dft", "energy_above_hull_meV_per_atom": 21, "magnetic_order": "none"}, "notes_on_the_results": {"notes": ["Without the coupling, neither edge is a threefold level that lies clear of the other bands, so no split-off energy is given."]}, "run_times": {"this_property": ["r²SCAN single point (14 atoms, 24 k-points): 10 s on 4 vCPUs (Intel Xeon).", "r²SCAN single point (14 atoms, 120 k-points): 13 s on 16 vCPUs (Intel Xeon).", "r²SCAN single point with band energies (14 atoms, 24 k-points, bands at 84 k-points): 14 s on 16 vCPUs (Intel Xeon).", "r²SCAN single point with band energies (14 atoms, 24 k-points, bands at 35 k-points): 21 s on 4 vCPUs (Intel Xeon).", "r²SCAN+SOC single point with band energies (14 atoms, 24 k-points, with a search for the band edges over many further k-points): 24 s on 16 vCPUs (Intel Xeon).", "Together these used 16 vCPU-minutes."]}}